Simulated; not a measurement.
{"formula": "NbB2", "space_group": "P6/mmm", "property": "Bader charges", "method": {"name": "r²SCAN, with Bader's analysis of the density", "program": "our DFT code", "known_error": "In our tests on over 100 crystals, our DFT code's and VASP's mean charges of an element differed by 0.01 e in the median, and by about 0.3 e at most, in perchlorates, where our DFT code's match a calculation with all the electrons."}, "notes": ["A Bader charge is not an oxidation state: in a salt it's usually smaller, and in an alloy it also counts how the atoms share the space.", "Our own script averages the atoms' charges, and gives any maximum of the density on a bond between two like atoms of a non-metal or metalloid to those atoms.", "Electrons between the atoms, as in an electride, count as an atom's unless the density has a maximum there."], "structure": {"cell": {"a": 3.103, "c": 3.322}, "sites": [["Nb", "1a", 0, 0, 0], ["B", "2d", "1/3", "2/3", 0.5]], "relaxed_in": "r²SCAN", "starting_structure": "a calculated one from the Materials Project"}, "values": {"mean_charges_e": {"Nb": 1.41, "B": -0.71}, "mean_basin_volumes_Å3": {"Nb": 11.4, "B": 8.2}}, "ground_state": {"method": "r²SCAN", "program": "our DFT code", "energy_above_hull_meV_per_atom": 0, "magnetic_order": "none"}, "run_times": {"this_property": ["Our DFT code, r²SCAN single point with Bader charges (3 atoms, 8,820 k-points): 6 s on 4 vCPUs (Intel Xeon)."]}}